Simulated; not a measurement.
{"formula": "NbCo3", "space_group": "P6_3/mmc", "property": "orbital make-up of the electronic states", "method": {"name": "r²SCAN, with Löwdin's projections of the states", "program": "our DFT code", "known_error": "In our tests on 61 crystals, our DFT code and VASP agreed within 0.05 eV on a centre and 1 point on a share nine times in ten, but another choice of orbitals often changes a share by 10 to 60% of itself, and typically moves a centre by 0.1 eV, or by 0.3 for an early metal's d and 0.7 for a metal's p."}, "notes": ["Our DFT code projects the states on free atoms' orbitals, made orthogonal by Löwdin's method, and our own script averages over energy, so counts and shares are approximate.", "A shell's centre is the mean energy of the middle 80% of its filled states, over all its element's atoms, and its marks are the means around their 10% and 90% points. Its count includes its share of the bonds, so a formally empty shell has one too.", "Energies are from the Fermi level, and states are counted down to −12 eV, or −17 for Nb 4d. A shell may have gaps between its marks, so its centre is a mean and needn't be a level. Weight in a distant band can pull a mark far out, and the centre too.", "Densities of states are of both spins, and are converged to about 5%, except beside narrow peaks and in dips. Those at the Fermi level are averaged over about 0.1 eV, so beside a steep edge they take in its tail.", "The rest of the states lies in shells that aren't named, such as most elements' outer s, or in no orbital, as between the atoms. Most metals' empty p shells aren't projected on, so their neighbours' counts and shares take in part of that weight.", "The remaining notes are on the crystal's structure and ground state.", "r²SCAN puts the magnetic metals Cr, Fe and Co too low in energy beside many of their compounds, so one that has been made can seem unstable, most of all where that element is among its competing phases.", "r²SCAN can give a metal moments that are too large, or that the real one lacks, and can choose the wrong order."], "caution": "The crystal's structure or ground state is in some doubt; see the notes after the results.", "structure": {"cell": {"a": 5.147, "c": 4.207}, "sites": [["Nb", "2c", "1/3", "2/3", 0.25], ["Co", "6h", 0.8405, 0.681, 0.25]], "relaxed_in": "r²SCAN", "starting_structure": "a calculated one from the Materials Project"}, "values": {"filled_shells": {"Nb 4d": {"electrons_per_atom": 4.4, "centre_eV": -2.88, "lower_mark_eV": -4.8, "upper_mark_eV": -0.7}, "Co 3d": {"electrons_per_atom": 7.8, "centre_eV": -2.02, "lower_mark_eV": -4.0, "upper_mark_eV": -0.5}}, "states_at_the_fermi_level_per_eV_per_atom": 0.63, "mean_states_per_eV_per_atom_in_ranges_from_the_fermi_level": {"−1.5 to 0 eV": 1.75, "−0.3 to 0 eV": 1.16, "0 to 0.3 eV": 0.53, "0 to 1.5 eV": 0.67}, "shares_at_the_fermi_level_percent": {"Co 3d": 71, "Nb 4d": 15, "the rest": 14}, "states_at_the_fermi_level_per_eV_per_atom_of_its_element": {"Nb 4d": 0.38, "Co 3d": 0.59}}, "ground_state": {"method": "r²SCAN", "program": "our DFT code", "energy_above_hull_meV_per_atom": 40, "magnetic_order": "antiferromagnetic"}, "notes_on_the_results": {"notes": ["Within 1.5 eV of the Fermi level the density of states, per eV and atom and averaged over about 0.1 eV, is highest (2.08) at −1.00 eV. Within 1.5 eV of the Fermi level it is lowest (0.31) at +0.65 eV.", "The remaining notes are on the crystal's structure and ground state.", "Another structure of this formula, one from the Materials Project in space group P6_3mc, lies 10 meV per atom below the crystal.", "In its magnetic order, a distortion strains the crystal by up to 0.3% and shifts atoms by up to 0.02 Å, which is averaged out in the structure that is given."]}, "run_times": {"this_property": ["Our DFT code, r²SCAN single point with density of states (16 atoms, 252 k-points, 1,664-point k-mesh for the density of states, spin-polarised): 72 s on 16 vCPUs (AMD EPYC)."]}}